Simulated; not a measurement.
{"formula": "Cs2NaCeCl6", "space_group": "Fm-3m", "property": "band gap", "method": {"name": "HSE06, without phonons or spin–orbit coupling", "program": "dft", "known_error": "We have no test on such magnets, and in our tests on 44 magnetic insulators of 3d metals HSE06 missed the measured gap by 0.7 eV on average."}, "notes": ["The remaining notes are on the crystal's structure and ground state.", "r²SCAN+U can choose the wrong magnetic order, or give one to a crystal that really has none."], "caution": "The crystal's structure or ground state is in some doubt; see the notes after the results.", "values": {"band_gap_eV": 4.84, "gap_type": "direct", "valence_top_at": "L", "conduction_bottom_at": "L", "least_direct_gap_eV": 4.84, "sizes_of_the_largest_moments_within_atomic_spheres_μB": {"Ce": 0.98}}, "measured": ["Measured on Cs2NaCeCl6 (Fm-3m): optical gap 3.52 eV (nanostructure, UV-vis absorption)."], "structure": {"cell": {"a": 10.963}, "sites": [["Cs", "8c", 0.25, 0.25, 0.25], ["Na", "4a", 0, 0, 0], ["Ce", "4b", 0.5, 0.5, 0.5], ["Cl", "24e", 0.2497, 0, 0]], "relaxed_in": "r²SCAN+U (U = 1 eV on Ce)", "starting_structure": "a calculated one from the Materials Project"}, "ground_state": {"method": "r²SCAN+U", "program": "dft", "energy_above_hull_meV_per_atom": 0, "band_gap_eV": 2.15, "magnetic_order": "ferromagnetic", "kind_of_order_is_decided_in_this_method": false}, "notes_on_the_results": {"notes": ["Both edges belong to the majority spin.", "The valence bands are as high at W, to within 0.01 eV.", "The remaining notes are on the crystal's structure and ground state.", "The magnetic order is undecided, since the lowest states are too close to rank with confidence. The spins lie 7.8 Å or more apart and hardly couple, so they would be paramagnetic at all but the lowest temperatures."]}, "run_times": {"this_property": ["HSE06 single point with band energies (10 atoms, 3×3×3 k-mesh, bands at 3 k-points, spin-polarised): 72 s on 16 vCPUs (AMD EPYC)."]}}